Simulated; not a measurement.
{"formula": "Hg2ZnS3", "space_group": "Cmc2_1", "property": "point defect", "of": {"defect": "interstitial H"}, "method": {"name": "HSE06 supercell at one k-point, with the atoms held where r²SCAN left them after a search in PBEsol, and corrected for its size", "program": "VASP 6.6.1, with our DFT code for the band gap and the permittivities, and pydefect 0.10.1 for the correction", "known_error": "Hydrogen's levels were 0.09 eV from measured ones on average in eight semiconductors."}, "notes": ["Charges from +1 to −1 were calculated, in a supercell of 48 atoms whose images lie 9.7 Å apart. There, at one mean-value k-point, away from Γ, VASP relaxed twelve defect structures with PBEsol, and then, with r²SCAN, the best at each charge that the defect held. A relaxation stops, often at its first step in the second functional, once it is predicted to gain under 4 meV more in the first or 8 meV in the second, and that gain is counted. One that runs out of steps may have up to 50 meV left. The size correction (after Kumagai and Oba) uses a static permittivity of 15.1 to 16.4 by axis.", "Only its likeliest places were calculated, so a lower one may have been missed. Only the nearest neighbours are listed, so longer bonds may be left out.", "A shallow level's depth isn't the hybrid's own, since the model takes its mass and permittivity from the study in r²SCAN."], "caution": "Some of these results are doubtful; see the notes after them.", "values": {"host_band_gap_eV": 1.26, "stable_charges": [1, 0], "transition_levels": [{"charges": "+1/0", "above_valence_band_eV": 1.26, "below_conduction_band_eV": 0.0, "kind": "shallow donor"}]}, "structure": {"cell": {"a": 12.163, "b": 7.035, "c": 6.626}, "sites": [["Hg", "8b", 0.1621, 0.1712, 0], ["Zn", "4a", 0, 0.3397, 0.4985], ["S", "4a", 0, 0.3579, 0.8524], ["S", "8b", 0.1558, 0.1774, 0.3876]], "relaxed_in": "r²SCAN", "starting_structure": "a calculated one from the Alexandria database"}, "ground_state": {"method": "r²SCAN", "program": "our DFT code", "energy_above_hull_meV_per_atom": 27, "magnetic_order": "none"}, "notes_on_the_results": {"notes": ["VASP then ran HSE06 on two of the defect's structures and on the perfect cell, with the atoms held. Those are the states that were stable in r²SCAN or might become so, and the hybrid hasn't tested any other charge. The valence-band top is the perfect cell's highest level, moved by r²SCAN's step from its k-point to the true top, and the gap of 1.3 eV is HSE06's by our DFT code. These values leave out spin–orbit coupling, which narrows the ground state's gap by 0.02 eV.", "As the Fermi level rises through the gap, the defect's charge goes from +1 to 0. (+1/0) is shallow: no deeper state of its electron was found, and a hydrogen-like model with a calculated band mass of 0.11 free-electron masses binds it by under 0.01 eV. No negative state was found to be stable in the gap.", "Counting from the valence-band top, the study from r²SCAN's energies, in the same gap, has (+1/0) shallow, under 0.01 eV from the conduction-band bottom by a hydrogen-like model.", "At a charge of +1, it has 1 S at 1.36 Å, and one Hg atom has moved 0.8 Å away from it.", "In HSE06 some of the charge is in a band at a charge of 0, so that state is left out.", "These further numbers aren't settled. A state at a charge of 0 isn't counted, since some of the charge is in a band. If it is counted, then by HSE06's own states, at +1 and 0, (+1/0) lies 0.88 eV inside the conduction band. The energy of so spread an electron depends on the cell. At its one k-point, the perfect crystal's lowest empty level lies 1.09 eV above the conduction-band bottom, and the electron gains up to 0.12 eV by exchange with itself.", "The remaining notes are on the crystal's structure and ground state.", "Without spin–orbit coupling, a narrow gap in r²SCAN of a compound of Sb, Te, Hg or Tl can be too wide as well as too narrow."]}, "run_times": {"this_property": ["Our DFT code, r²SCAN single point (12 atoms, 36 k-points): 11 s on 4 vCPUs (AMD EPYC).", "Our DFT code, HSE06 single point (12 atoms, 64 k-points): 1.7 min on 16 vCPUs (AMD EPYC).", "Our DFT code, r²SCAN single point with band energies (12 atoms, 64 k-points, bands at 4 k-points): 15 s on 4 vCPUs (AMD EPYC).", "Our DFT code, r²SCAN DFPT Γ-point phonons, permittivity and Born charges with their ground state (12 atoms, 126 k-points, further k-points of its own for the field's response): 1.8 min on 16 vCPUs (AMD EPYC).", "pydefect, finite-size charge corrections, 14 runs: 1 to 3 s each on 4 vCPUs, summing to 31 s.", "Its runs, timed or not, include those on the perfect crystal, and the semilocal search for the defect's structures."]}}